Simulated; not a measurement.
{"formula": "ScHfAu", "space_group": "P4mm", "property": "Mössbauer parameters", "of": {"nucleus": "197Au"}, "method": {"name": "r²SCAN", "program": "dft", "known_error": "Those of linear gold(I) were 11 to 38% too small, and those of square-planar gold(III) up to 1.9 mm/s off, most of all where the measured one is near zero. These runs use the DFT code's usual PAW data, as the ground state did."}, "notes": ["The hyperfine field rests on the calculated magnetic order, leaves out its orbital and dipolar parts, which can be as large, and isn't given as a value. It has hardly been tested at this nucleus, and may be several times off.", "Spin–orbit coupling is left out, which can move the gradients at and beside Hf and Au. In our tests it moved some heavy elements' by next to nothing, and Bi's in Bi₂Se₃ by over half.", "The gradients are those of the magnetic state, whose order, uneven filling of the orbitals or slight distortion can give a site a gradient or an asymmetry that the structure's symmetry forbids.", "The line was fitted to shifts from −1.47 to +2.45 mm/s, so one outside that range may be further off."], "caution": "Some of these results are doubtful; see the notes after them.", "structure": {"cell": {"a": 3.303, "c": 11.324}, "sites": [["Sc", "1a", 0, 0, 0], ["Sc", "1a", 0, 0, 0.3073], ["Hf", "1a", 0, 0, 0.6217], ["Hf", "1b", 0.5, 0.5, 0.7996], ["Au", "1b", 0.5, 0.5, 0.1515], ["Au", "1b", 0.5, 0.5, 0.4675]], "relaxed_in": "r²SCAN", "starting_structure": "a calculated one from the Alexandria database"}, "values": {"sites": {"Au1": {"isomer_shift_mm_per_s": null, "quadrupole_splitting_mm_per_s": -0.34, "Vzz_1e21_V_per_m2": -3.17, "asymmetry": 0, "Vzz_axis": "along c", "contact_hyperfine_field_T": null}, "Au2": {"isomer_shift_mm_per_s": null, "quadrupole_splitting_mm_per_s": -1.28, "Vzz_1e21_V_per_m2": -12.1, "asymmetry": 0, "Vzz_axis": "along c", "contact_hyperfine_field_T": null}}}, "ground_state": {"method": "r²SCAN", "program": "dft", "energy_above_hull_meV_per_atom": 78, "magnetic_order": "antiferromagnetic", "kind_of_order_is_decided_in_this_method": false}, "notes_on_the_results": {"notes": ["The parameters are for atoms at rest. Velocities are for the γ ray of 77.3 keV. The splitting has the sign of eQVzz, for the ground level's tabulated quadrupole moment Q of +547 mb (Stone, IAEA, INDC(NDS)-0833, 2021). A site's number counts its element's sites in the structure's order.", "At Au1 the isomer shift comes out as +6.02 mm/s.", "At Au1, a coarser mesh of k-points changes the quadrupole splitting by 0.03 mm/s.", "At Au1 the calculation gives a contact hyperfine field of size 2.1 T.", "At Au2 the isomer shift comes out as +5.67 mm/s.", "At Au2 the calculation gives a contact hyperfine field of size 2.3 T.", "By Löwdin's projections in the DFT code, Au1's d orbitals hold 9.60 electrons, and dxy + dx²−y² − (dxz + dyz)/2 − dz² is +0.01, with z along the axis of Vzz; Au2's d orbitals hold 9.55 electrons, and dxy + dx²−y² − (dxz + dyz)/2 − dz² is +0.01, with z along the axis of Vzz. These counts move charge from anions to cations, so they compare only between sites with like neighbours, and to about 0.03 electron. A positive imbalance makes Vzz more positive, but uneven p orbitals, which aren't counted, often outweigh it.", "The isomer shift is against a source in Pt, from the density at the nucleus by a straight line that is fitted to the measured shifts of 12 sites. It misses those by nearly a fifth of their range, so the shift isn't given as a value.", "The remaining notes are on the crystal's structure and ground state.", "The magnetic order is undecided, since the lowest states are too close to rank with confidence. DFT often gives a metal weak moments that the real one lacks, so this one's may not be real."]}, "run_times": {"this_property": ["r²SCAN single point with electric field gradients (12 atoms, 784 k-points, spin-polarised): 5.2 min on 16 vCPUs (Intel Xeon).", "r²SCAN single point with electric field gradients on a coarser k-mesh as a check (12 atoms, 484 k-points, spin-polarised): 13 min on 4 vCPUs (Intel Xeon).", "r²SCAN single point (12 atoms, 484 k-points, spin-polarised): 2.5 min on 16 vCPUs (AMD EPYC).", "Together these used 2.9 vCPU-hours."]}}